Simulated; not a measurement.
{"formula": "SnWO4", "space_group": "P2_13", "property": "orbital make-up of the electronic states", "method": {"name": "r²SCAN, with Löwdin's projections of the states", "program": "our DFT code", "known_error": "In our tests on 61 crystals, our DFT code and VASP agreed within 0.05 eV on a centre and 1 point on a share nine times in ten, but another choice of orbitals often changes a share by 10 to 60% of itself, and typically moves a centre by 0.1 eV, or by 0.3 for an early metal's d and 0.7 for a metal's p."}, "notes": ["Our DFT code projects the states on free atoms' orbitals, made orthogonal by Löwdin's method, and our own script averages over energy, so counts and shares are approximate.", "A shell's centre is the mean energy of the middle 80% of its filled states, over all its element's atoms, and its marks are the means around their 10% and 90% points. Its count includes its share of the bonds, so a formally empty shell has one too.", "What a shell has below the lowest energy that is counted, as in the 2s bands of N, O and F, is left out, so its count can be short.", "Energies are from the valence-band top, and states are counted down to −12 eV, or −17 for Sn 5s. A shell may have gaps between its marks, so its centre is a mean and needn't be a level. Weight in a distant band can pull a mark far out, and the centre too.", "The shares of the highest filled and the lowest empty state are means over any states that are degenerate with them. Those within 0.3 eV can differ, since a flatter band nearby can outweigh that state.", "The rest of the states lies in shells that aren't named, such as most elements' outer s, or in no orbital, as between the atoms. Most metals' empty p shells aren't projected on, so their neighbours' counts and shares take in part of that weight.", "These states are calculated without spin–orbit coupling, which would split Sn 5p and W 5d.", "The remaining notes are on the crystal's structure and ground state.", "A real form can lie above another if it is made at high pressure or temperature. DFT can also misrank two forms, as r²SCAN puts rutile above anatase, and hcp Co above bcc.", "In a wide-gap oxide of Ti, V, Nb, Ta, Mo or W, the gap in r²SCAN is typically 0 to 15% below the measured edge of absorption, by our tests.", "With spin–orbit coupling a gap in r²SCAN is usually too narrow, so it needn't be nearer the real one than the gap without."], "structure": {"cell": {"a": 7.361}, "sites": [["Sn", "4a", 0.3374, 0.3374, 0.3374], ["W", "4a", 0.6637, 0.6637, 0.6637], ["O", "4a", 0.8017, 0.8017, 0.8017], ["O", "12b", 0.0495, 0.3648, 0.2754]], "relaxed_in": "r²SCAN", "starting_structure": "a calculated one from the Open Quantum Materials Database"}, "values": {"filled_shells": {"Sn 5s": {"electrons_per_atom": 1.7, "centre_eV": -3.08, "lower_mark_eV": -7.1, "upper_mark_eV": -0.1}, "Sn 5p": {"electrons_per_atom": 1.0, "centre_eV": -3.31, "lower_mark_eV": -5.5, "upper_mark_eV": -0.3}, "W 5d": {"electrons_per_atom": 3.2, "centre_eV": -4.67, "lower_mark_eV": -6.0, "upper_mark_eV": -3.0}, "O 2p": {"electrons_per_atom": 4.8, "centre_eV": -3.22, "lower_mark_eV": -5.7, "upper_mark_eV": -1.6}}, "shares_within_0.3_eV_of_the_valence_band_top_percent": {"Sn 5s": 41, "O 2p": 38, "Sn 5p": 13, "W 5d": 5, "the rest": 4}, "shares_within_0.3_eV_of_the_conduction_band_bottom_percent": {"W 5d": 53, "O 2p": 27, "Sn 5p": 13, "the rest": 7}, "shares_of_the_highest_filled_state_percent": {"Sn 5s": 42, "O 2p": 39, "Sn 5p": 12, "W 5d": 4, "the rest": 3}, "shares_of_the_lowest_empty_state_percent": {"W 5d": 53, "O 2p": 25, "Sn 5p": 15, "the rest": 7}}, "ground_state": {"method": "r²SCAN", "program": "our DFT code", "energy_above_hull_meV_per_atom": 28, "magnetic_order": "none"}, "notes_on_the_results": {"notes": ["The remaining notes are on the crystal's structure and ground state.", "Another structure of this formula, a measured one (COD 9007595) in space group Pnna, lies 26 meV per atom below the crystal."]}, "run_times": {"this_property": ["Our DFT code, r²SCAN single point with density of states (24 atoms, 4×4×4 k-mesh, 8×8×8 k-mesh for the density of states): 39 s on 16 vCPUs (AMD EPYC)."]}}